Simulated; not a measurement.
{"formula": "Na4IrSbO6", "space_group": "C2", "property": "relaxed structure and formation energy", "method": {"name": "r²SCAN", "program": "dft", "known_error": "On oxides and halides in our tests, it missed measured formation enthalpies by 0.07 eV per atom and volumes by 1% on average. Its competing phases and elements may have used any of our builds. Put on one zero, their energies agreed within 0.13 meV per atom in nine of ten, but about one magnetic run in fifty ended in another state."}, "notes": ["A learned potential took the relaxation's first steps, and DFT finished it. No distortion of lower symmetry was looked for, except any that an order of spins or orbitals brings, so the crystal may be unstable against one.", "The values with spin–orbit coupling rest on a further run, with no atom moved. All the others leave it out.", "The hull is built from a list of measured and predicted phases of these elements, in the same method. Most of those were relaxed by a learned potential and then loosely by DFT, which in a few left the potential's cell as it was.", "In our tests the cohesive energies of 22 transition metals missed by 0.4 eV per atom on average, and a compound carries its elements' errors in proportion.", "A label such as Na1 counts that element's sites, in the structure's order.", "The formation energy is relative to bcc Na, fcc Ir, rhombohedral Sb and O₂ molecules.", "Our list of phases has no other structure of this formula, so none was compared.", "In our tests on compounds of Rh, Ir, Pd, Pt or Au with oxygen or a halogen, the gap in r²SCAN was typically 30 to 50% narrower than HSE06's, which may itself be too wide.", "With spin–orbit coupling a gap in r²SCAN is usually too narrow, so it needn't be nearer the real one than the gap without."], "values": {"formation_energy_eV_per_atom": -1.622, "energy_above_hull_meV_per_atom": 2, "cohesive_energy_eV_per_atom": 4.21, "band_gap_eV": 1.78, "gap_is_direct": false, "least_direct_gap_eV": 1.93, "density_g_per_cm3": 6.06, "volume_Å3_per_atom": 11.46, "magnetic_order": "none", "formation_energy_with_spin_orbit_eV_per_atom": -1.625, "band_gap_with_spin_orbit_eV": 1.52, "least_direct_gap_with_spin_orbit_eV": 1.72, "dimensions_of_bonding": 3, "is_polar": true, "nearest_neighbours_Å": {"Sb–O": 2.03, "Ir–O": 2.1, "Na–O": 2.27}, "neighbours": {"Na1, Na2 and Na3": "6 O at 2.27 to 2.50 Å [NaO₆ octahedron, uneven bonds, angles 76 to 103°]", "Na4": "6 O at 2.28 Å [NaO₆ octahedron, angles 80 to 98°]", "Ir": "6 O (4 at 2.10 and 2 at 2.11 Å) [IrO₆ octahedron, angles 79 to 95°]", "Sb": "6 O (4 at 2.03 and 2 at 2.04 Å) [SbO₆ octahedron, angles 82 to 93°]", "O1, O2 and O3": "1 Sb at 2.03 to 2.04 Å, 1 Ir at 2.10 to 2.11 Å and 4 Na at 2.27 to 2.50 Å"}, "shortest_distances_of_other_pairs_Å": {"Na–Na": 3.01, "Na–Ir": 3.15, "Ir–Sb": 3.15, "Na–Sb": 3.16}, "lowest_mixture_of_other_formulas": [{"formula": "Na3SbO4", "space_group": "P2/c", "share_of_atoms": 0.667, "formation_energy_eV_per_atom": -1.829, "structure_is_from": "the Materials Project"}, {"formula": "Na3IrO4", "space_group": "C2/m", "share_of_atoms": 0.222, "formation_energy_eV_per_atom": -1.464, "structure_is_from": "our own calculations"}, {"formula": "IrO2", "space_group": "P4_2/mnm", "share_of_atoms": 0.083, "formation_energy_eV_per_atom": -0.949, "structure_is_from": "the Materials Project"}, {"formula": "Ir", "share_of_atoms": 0.028}], "energy_above_that_mixture_meV_per_atom": 2}, "structure": {"cell": {"a": 5.471, "b": 9.469, "c": 5.618, "beta": 109.06}, "sites": [["Na", "2a", 0, 0, 0], ["Na", "2a", 0, 0.3179, 0], ["Na", "2a", 0, 0.6726, 0], ["Na", "2b", 0, 0.161, 0.5], ["Ir", "2b", 0, 0.8286, 0.5], ["Sb", "2b", 0, 0.4946, 0.5], ["O", "4c", 0.2068, 0.6564, 0.7096], ["O", "4c", 0.2394, 0.4817, 0.2908], ["O", "4c", 0.2447, 0.3461, 0.7091]], "relaxed_in": "r²SCAN", "before_relaxation": {"source": "a calculated one from the Open Quantum Materials Database", "space_group": "C2", "cell": {"a": 5.472, "b": 9.464, "c": 5.6, "beta": 109.13}, "sites": [["Na", "2a", 0, 0, 0], ["Na", "2a", 0, 0.316, 0], ["Na", "2a", 0, 0.67, 0], ["Na", "2b", 0, 0.1602, 0.5], ["Ir", "2b", 0, 0.8278, 0.5], ["Sb", "2b", 0, 0.4934, 0.5], ["O", "4c", 0.2096, 0.657, 0.7124], ["O", "4c", 0.2409, 0.4809, 0.2871], ["O", "4c", 0.2472, 0.3438, 0.7123]]}}, "notes_on_the_results": {"notes": ["Through their 6 O, Na1 to Na3 each share edges with 8 Na, 2 Ir and 2 Sb, and corners with 2 Na (Na–O–Na 166 to 167°), 2 Ir and 2 Sb. Through its 6 O, Na4 shares edges with 6 Na, 3 Ir and 3 Sb, and corners with 6 Na (Na–O–Na 166 to 167°). Through its 6 O, Ir shares edges with 9 Na and 3 Sb, and corners with 6 Na. Through its 6 O, Sb shares edges with 9 Na and 3 Ir, and corners with 6 Na.", "No moments survive from a start with parallel spins.", "The band gap is indirect, from the zone-boundary point k = (0, 1, 0) to Γ. The least direct gap lies at Γ. Here k is in the reciprocal axes of the conventional cell."]}, "run_times": {"relaxation_and_ground_state": ["The learned potential PET-MAD, first guess at the structure, which DFT may not use (12 atoms): 13 s on 4 vCPUs (AMD EPYC).", "r²SCAN single point, 3 runs (12 atoms): from 10 s (45 k-points) to 28 s (256 k-points) on 4 vCPUs (Intel Xeon), summing to 58 s.", "r²SCAN relaxation (12 atoms, 80 k-points, 5 steps): 28 s on 4 vCPUs (Intel Xeon).", "r²SCAN single point with band energies (12 atoms, 80 k-points, bands at 150 k-points): 16 s on 16 vCPUs (Intel Xeon).", "r²SCAN single point with band energies (12 atoms, 80 k-points, bands at 27 k-points): 21 s on 4 vCPUs (Intel Xeon).", "r²SCAN+SOC single point with band energies, 2 runs (12 atoms, 45 k-points): 10 s (bands at 11 k-points) and 24 s (with a search for the band edges over many further k-points) on 16 vCPUs (Intel Xeon).", "Together these used 21 vCPU-minutes."]}}